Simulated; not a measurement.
{"formula": "Dy2Co(SO4)2(TeO3)2", "space_group": "P-1", "property": "effective masses", "method": {"name": "r²SCAN+U without spin–orbit coupling or phonons, as the bare bands' conductivity masses, averaged over each edge's carriers at 300 K", "program": "Our DFT code and BoltzTraP2 26.3.1"}, "notes": ["A carrier's mass is the harmonic mean over directions.", "The distance to the next band is the least at one k-point, among the states within 0.1 eV of the edge.", "A density-of-states mass is that of one band with both spins which would hold as many carriers.", "Real 4f levels, which are left out, can lie within the gap, and then take the place of a band edge.", "The moments are held in their order, which a real crystal may have lost at 300 K. Another order, even of nearly the same energy, can halve or double a heavy mass.", "Values are capped at 50 mₑ. A heavier mass is only rough, and the interpolation's noise can make it far too light.", "These masses can depend strongly on the U, and with the same U two codes differed by a quarter in one of our tests. Real carriers in such a crystal may hop as small polarons, which are left out.", "Coordinates of k are in the reciprocal axes of the conventional cell.", "The remaining notes are on the crystal's structure and ground state.", "Dy is calculated as trivalent, with its 4f electrons held in the core, so their moment and levels are left out. Its PAW file is pslibrary's, regenerated with an added f projector that was set by agreement with VASP.", "VASP's runs for spin–orbit coupling didn't start from the ground state's filling of the orbitals, and with a U they may have ended in others.", "In our tests on oxides, the gap in r²SCAN with a U missed measured ones by 0.5 eV on average, and was about as often too wide as too narrow.", "The ground state's values with spin–orbit coupling are our DFT code's without it, plus the changes that VASP finds in r²SCAN+U, since our DFT code can't add it with our PAW files that hold 4f electrons in the core.", "r²SCAN+U can choose the wrong magnetic order, or give one to a crystal that really has none."], "caution": "Some of these results are doubtful; see the notes after them.", "values": {"electron_mass_mₑ": 49, "electron_masses_by_direction_mₑ": {"along a": 24, "at 5° from b": "over 50", "at 4° from the normal to the ab plane": "over 50"}, "electron_density_of_states_mass_mₑ": 12, "effective_density_of_conduction_states_at_300_K_per_cm3": 1e+21, "conduction_bottom_at": "Γ", "distance_to_the_next_conduction_band_of_its_spin_eV": 0.33, "distance_to_the_conduction_bottom_of_the_other_spin_eV": 0.37, "hole_mass_mₑ": 12, "hole_masses_by_direction_mₑ": {"at 7° from a": 6.6, "at 16° from [11−1]": 13, "at 12° from [1−1−1]": "over 50"}, "hole_density_of_states_mass_mₑ": 7.6, "effective_density_of_valence_states_at_300_K_per_cm3": 5.2e+20, "valence_top_at": "zone-boundary point k = (0.5, 0, 0.5)", "distance_to_the_next_valence_band_of_its_spin_eV": 0.07, "distance_to_the_valence_top_of_the_other_spin_eV": 0.04}, "structure": {"cell": {"a": 5.258, "b": 7.797, "c": 8.08, "alpha": 64.59, "beta": 72.83, "gamma": 85.89}, "sites": [["Dy", "2i", 0.0795, 0.2512, 0.5183], ["Co", "1a", 0, 0, 0], ["Te", "2i", 0.4845, 0.7262, 0.1619], ["S", "2i", 0.2338, 0.7546, 0.7485], ["O", "2i", 0.0941, 0.5936, 0.7549], ["O", "2i", 0.1305, 0.7746, 0.929], ["O", "2i", 0.1787, 0.9251, 0.5858], ["O", "2i", 0.2494, 0.5603, 0.3967], ["O", "2i", 0.2521, 0.9221, 0.1699], ["O", "2i", 0.2759, 0.1945, 0.7484], ["O", "2i", 0.4777, 0.2703, 0.2874]], "relaxed_in": "r²SCAN+U (U = 2.3 eV on Co)", "starting_structure": "a calculated one from the Materials Project"}, "ground_state": {"method": "r²SCAN+U", "program": "our DFT code", "energy_above_hull_meV_per_atom": 0, "magnetic_order_without_4f_moments": "ferromagnetic", "kind_of_order_is_decided_in_this_method": false}, "notes_on_the_results": {"notes": ["Electrons, whose edge lies at Γ: 23.8 mₑ along a, 70 at 5° from b and 210 at 4° from the normal to the ab plane, with a harmonic mean of 49.2. Their density-of-states mass, that of one band with both spins which would hold as many carriers as all their valleys do, is 11.7 mₑ. At the edge's own wavevector, the next band of its spin lies 0.57 eV higher. Among the states within 0.1 eV of the edge, that vertical distance falls to about 0.33 eV. The other spin's edge lies about 0.37 eV higher.", "Holes, whose edge lies at the zone-boundary point k = (0.5, 0, 0.5): 6.61 mₑ at 7° from a, 13.1 at 16° from [11−1] and 79 at 12° from [1−1−1], with a harmonic mean of 12.5. Their density-of-states mass, that of one band with both spins which would hold as many carriers as all their valleys do, is 7.58 mₑ. At the edge's own wavevector, the next band of its spin lies 0.25 eV lower. Among the states within 0.1 eV of the edge, that vertical distance falls to about 0.07 eV. The other spin's edge lies about 0.04 eV lower.", "The remaining notes are on the crystal's structure and ground state.", "The magnetic order is undecided, since the lowest states are too close to rank with confidence."], "on_the_method": {"known_error": "We have no test on magnets or on bands as narrow as its electrons' and holes', whose masses depend strongly on the functional and the U, and whose real carriers often hop as small polarons."}}, "run_times": {"this_property": ["Our DFT code, r²SCAN+U single point with band energies, 5 runs (21 atoms, 160 k-points, spin-polarised): from 30 s (bands at 1 k-point) to 96 s (bands at 320 k-points) on 16 vCPUs (AMD EPYC), summing to 5.3 min.", "BoltzTraP2, band interpolation and Boltzmann transport (21 atoms, 6 bands, 368 irreducible k-points): 4 s on 4 vCPUs (AMD EPYC).", "Together these used 85 vCPU-minutes."]}}